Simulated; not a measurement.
{"material": "amorphous Ge₄₄Sb₁₉Se₃₇", "family": "selector and phase-change alloys", "design": {"base": "Ge", "second": "Sb", "second_percent": 19, "third": "Se", "third_percent": 37, "fourth": null, "fourth_percent": 0}, "nominal_atomic_percent": {"Ge": 44.0, "Sb": 19.0, "Se": 37.0}, "method": "One cell of this glass, which learned potentials quenched from the melt and DFT then relaxed. One cell's values scatter about the glass's. The melts were cooled under a load, which was chosen to bring six trial glasses near their measured densities. So fast a quench leaves more disorder than a real glass has, and the composition may really crystallise or unmix. VASP then calculated the cells in r²SCAN+rVV10 at one k-point, without spin. A cell counts as relaxed if no force is over 0.15 eV/Å. A learned potential proposes how the ions follow a strain or a field, and directions in which it slides are pinned. That can leave one cell's modulus a fifth too high. The moduli are Voigt's averages, an upper bound. Neighbours are counted within 0.4 Å of the sum of their covalent radii but not across four-membered rings, and their means are over the atoms. The mean bond length averages each kind of bond's median. The formation energy is from the elements' crystals and molecules, whose runs had their own cutoff and k-meshes, with no correction. The electrons' responses are plain r²SCAN's. The spectrum is of independent electrons on a finer mesh, with the empty bands raised by HSE06's shift. Tauc's line is fitted where α is 100,000 to 400,000 per cm. The index is at 1550 nm, from that spectrum alone. The index leaves out the defects' absorption, below the Tauc gap or under 0.25 eV in r²SCAN. A nearly gapless cell's index can be a fifth from the others'.", "check_against_measurements": {"summary": "Against measurements on chalcogenide films and glasses, this method's mean error, and its root-mean-square error in a change, were: density 3% low and 4% (32 cases, and 1 with no value); Young's modulus 14% low and 20% (32 cases); index 7% high and 11% (18 cases); dielectric constant κ 4% high and 24% (8 cases, and 2 with no value); Tauc gap 22% low and 29% (27 cases). Over amorphous materials of all sorts, they were 1% high and 2% for 50 bond lengths, and 1% high and 13% for 53 coordination numbers. Between like materials the Tauc gap did no better than predicting no change. There were too few cases to judge dielectric constant κ. No formation energy or thermal conductivity was compared.", "properties": {"density": {"bar": "met", "least_change_taken_as_resolved": "10%"}, "Young's modulus": {"bar": "missed, with an error in a change of 20%, against a bar of 13% and 44% for predicting no change", "least_change_taken_as_resolved": "22%"}, "refractive index": {"bar": "missed, with an error in a change of 11%, against a bar of 3.5% and 22% for predicting no change", "least_change_taken_as_resolved": "13%"}, "mean bond length": {"bar": "missed, with an error in a change of 2.7% among films, against a bar of 2% and 22% for predicting no change", "least_change_taken_as_resolved": "4%"}, "mean coordination number": {"bar": "missed, with an error in a change of 13% (15% among films), against a bar of 10% and 69% for predicting no change", "least_change_taken_as_resolved": "17%"}}, "failed": {"Tauc gap, between like materials": "an error in a change of 29%, against a bar of 9% and 24% for predicting no change"}}, "atoms_in_the_cell": {"Ge": 43, "Sb": 18, "Se": 36}, "density_g_per_cm3": 5.054, "mean_coordination": 3.113, "mean_bond_length_angstrom": 2.549, "formation_energy_ev_per_atom": -0.027, "failures": ["It gave no elastic constants. The learned potential, which proposes the ions' moves, kept sliding into other minima."], "structure_from_the_learned_potential": {"cubic_cell_side_angstrom": 13.902, "positions_angstrom": {"Ge": [[1.123, 0.081, 9.289], [12.726, 0.793, 2.379], [7.502, 0.624, 5.643], [11.302, 1.168, 10.26], [5.298, 0.787, 6.645], [8.582, 11.145, 0.781], [13.107, 12.604, 13.061], [0.321, 8.75, 7.63], [1.679, 3.42, 4.344], [6.548, 9.753, 1.139], [3.37, 13.522, 5.693], [4.036, 3.13, 1.536], [9.83, 5.432, 9.679], [10.544, 9.308, 9.533], [0.063, 9.039, 1.169], [1.196, 1.503, 2.851], [6.276, 5.888, 9.615], [12.695, 10.381, 8.625], [3.455, 8.402, 10.399], [2.521, 5.794, 8.227], [7.167, 6.987, 11.719], [9.398, 11.323, 6.927], [5.727, 8.165, 2.995], [11.788, 11.605, 6.667], [12.912, 7.246, 2.587], [13.892, 11.95, 10.102], [10.104, 4.99, 13.633], [5.781, 11.757, 11.949], [13.603, 4.318, 9.646], [3.407, 4.855, 3.203], [8.839, 5.532, 3.405], [5.398, 4.268, 4.593], [12.286, 10.768, 0.565], [10.345, 7.354, 2.586], [5.355, 3.505, 9.568], [9.367, 12.512, 2.741], [10.244, 9.779, 13.433], [3.371, 0.567, 10.394], [5.351, 0.068, 8.995], [8.198, 12.274, 4.935], [13.769, 6.434, 4.861], [2.522, 8.994, 6.325], [6.266, 0.928, 13.419]], "Sb": [[6.864, 6.496, 4.961], [2.244, 10.202, 2.255], [0.926, 0.165, 6.628], [5.693, 3.92, 13.456], [0.965, 5.651, 13.243], [1.755, 2.933, 6.947], [12.201, 9.828, 4.627], [6.167, 10.56, 4.467], [7.14, 2.341, 3.632], [11.669, 0.241, 5.89], [4.604, 3.268, 6.98], [10.878, 2.723, 2.501], [5.844, 11.351, 9.29], [11.963, 12.144, 2.823], [12.965, 1.329, 13.62], [9.098, 7.52, 0.272], [5.286, 0.873, 2.085], [9.426, 1.15, 7.484]], "Se": [[11.766, 12.616, 11.039], [8.037, 4.49, 1.262], [9.244, 10.289, 11.302], [9.808, 3.728, 4.721], [13.79, 1.81, 10.421], [8.801, 12.817, 8.7], [12.837, 4.696, 11.959], [10.603, 1.626, 12.582], [2.709, 13.544, 3.338], [11.303, 3.859, 8.742], [4.7, 7.289, 8.341], [1.154, 7.463, 9.543], [4.141, 13.521, 12.619], [1.192, 11.633, 12.14], [3.371, 2.941, 10.857], [11.266, 7.208, 10.358], [9.581, 9.255, 3.818], [9.123, 0.853, 1.867], [13.508, 5.192, 1.506], [5.371, 11.603, 2.282], [6.869, 1.658, 9.977], [12.439, 7.408, 6.587], [8.923, 9.134, 7.759], [8.096, 5.61, 8.027], [3.275, 10.732, 9.505], [1.995, 2.185, 0.66], [3.384, 7.855, 2.454], [8.519, 4.701, 11.634], [5.215, 9.697, 13.021], [0.543, 8.196, 12.9], [13.265, 4.105, 4.761], [4.394, 11.389, 6.162], [5.088, 6.344, 12.942], [7.757, 12.801, 12.988], [2.162, 6.533, 5.761], [1.177, 10.306, 4.665]]}}, "structure_relaxed_by_dft": {"cubic_cell_side_angstrom": 13.891, "positions_angstrom": {"Ge": [[1.016, 0.044, 9.154], [12.769, 0.713, 2.449], [7.523, 0.45, 5.546], [11.202, 1.19, 10.198], [5.393, 0.848, 6.638], [8.442, 11.173, 0.734], [13.044, 12.607, 13.065], [0.347, 8.771, 7.6], [1.751, 3.455, 4.276], [6.422, 9.85, 1.262], [3.383, 13.706, 5.718], [4.029, 3.204, 1.43], [9.868, 5.375, 9.723], [10.536, 9.231, 9.561], [0.102, 9.07, 1.108], [1.263, 1.523, 2.825], [6.42, 5.999, 9.636], [12.647, 10.327, 8.624], [3.415, 8.339, 10.474], [2.668, 5.859, 8.122], [7.271, 6.945, 11.822], [9.4, 11.35, 6.928], [5.842, 8.131, 3.022], [11.806, 11.683, 6.705], [13.005, 7.284, 2.564], [13.829, 11.916, 10.051], [10.26, 4.853, 13.651], [5.749, 11.757, 11.939], [13.584, 4.272, 9.524], [3.478, 4.93, 3.19], [9.075, 5.408, 3.506], [5.443, 4.149, 4.573], [12.236, 10.751, 0.58], [10.472, 7.314, 2.719], [5.32, 3.575, 9.77], [9.273, 12.458, 2.733], [10.148, 9.748, 13.511], [3.233, 0.55, 10.192], [5.263, 0.014, 8.938], [8.068, 12.011, 4.907], [13.833, 6.463, 4.846], [2.528, 9.208, 6.267], [5.899, 1.166, 12.852]], "Sb": [[6.923, 6.341, 4.807], [2.359, 10.22, 2.077], [0.868, 0.411, 6.513], [5.742, 3.86, 13.415], [0.885, 5.664, 13.136], [1.87, 3.08, 6.896], [12.189, 9.884, 4.669], [6.101, 10.179, 4.908], [7.125, 2.243, 3.597], [11.723, 0.429, 6.268], [4.767, 3.342, 7.066], [10.901, 2.639, 2.559], [5.736, 11.29, 9.242], [11.89, 12.091, 2.844], [12.907, 1.344, 13.642], [9.214, 7.365, 0.365], [5.267, 0.904, 1.874], [9.158, 1.173, 7.509]], "Se": [[11.728, 12.652, 11.006], [8.248, 4.472, 1.433], [9.284, 10.265, 11.316], [9.907, 3.524, 4.845], [13.705, 1.763, 10.341], [8.694, 12.788, 8.723], [12.786, 4.601, 11.865], [10.557, 1.562, 12.617], [3.001, 13.713, 3.252], [11.281, 3.824, 8.644], [4.831, 7.39, 8.375], [1.185, 7.408, 9.47], [3.935, 13.548, 12.416], [1.125, 11.625, 12.09], [3.1, 2.924, 10.548], [11.308, 7.154, 10.419], [9.649, 9.245, 3.885], [9.144, 0.796, 1.789], [13.512, 5.195, 1.467], [5.287, 11.463, 2.76], [6.698, 1.547, 10.214], [12.499, 7.347, 6.629], [8.928, 9.141, 7.769], [8.21, 5.643, 8.022], [3.201, 10.671, 9.657], [1.939, 2.227, 0.611], [3.461, 7.81, 2.49], [8.548, 4.634, 11.677], [5.073, 9.815, 13.132], [0.364, 8.195, 12.789], [13.323, 4.122, 4.724], [4.145, 11.567, 6.393], [5.089, 6.288, 12.773], [7.69, 12.816, 12.933], [2.245, 6.674, 5.702], [1.265, 10.451, 4.493]]}}, "run_times": ["melt and quench on a learned NEP in LAMMPS, and an anneal on PET-MAD-S 1.6, 6 runs (97 to 103 atoms): 822 to 1,546 s each on 4 vCPUs (AMD EPYC, Intel Xeon).", "r²SCAN+rVV10 relaxation in VASP, 6 runs (97 to 103 atoms): 530 to 1,042 s each on 16 vCPUs (AMD EPYC, Intel Xeon).", "r²SCAN response to a field in VASP, with no result, 3 runs: 70 to 5,368 s each on 16 vCPUs (AMD EPYC, Intel Xeon).", "r²SCAN+rVV10 elastic constants in VASP, 5 runs (97 to 103 atoms): 840 to 1,307 s each on 16 vCPUs (AMD EPYC, Intel Xeon).", "HSE06 levels in VASP, 4 runs (97 to 103 atoms): 206 to 257 s each on 16 vCPUs (AMD EPYC).", "r²SCAN optical spectrum in VASP, 4 runs (97 to 103 atoms): 292 to 614 s each on 16 vCPUs (AMD EPYC, Intel Xeon).", "r²SCAN response to a field in VASP (103 atoms): 1,457 s on 16 vCPUs (Intel Xeon).", "r²SCAN+rVV10 force constants in VASP (103 atoms): 703 s on 16 vCPUs (AMD EPYC).", "r²SCAN+rVV10 elastic constants in VASP, with no result: 267 s on 16 vCPUs (AMD EPYC)."]}